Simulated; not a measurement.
{"formula": "CdZn2S3", "space_group": "Cc", "property": "point defect", "of": {"defect": "Cd vacancy"}, "method": {"name": "r²SCAN supercell at one k-point, searched from several starting structures in PBEsol, corrected for its size, and set against HSE06's band edges", "program": "VASP 6.6.1, with our DFT code for the band edges and the permittivity, and pydefect 0.10.1 for the correction", "known_error": "This sort of defect wasn't checked systematically, but donors' levels deeper than 0.1 eV were 0.4 eV from measured ones on average, and anion vacancies' 0.6 eV, and localised holes were up to 0.8 eV too deep; formation energies were 0.5 eV off for Schottky and Frenkel pairs, nearly all in halides, and a like calculation of neutral oxygen vacancies was 0.8 eV off."}, "notes": ["Charges from +4 to −2 were calculated, in a supercell of 48 atoms whose images lie 10.3 Å apart. There, at one mean-value k-point, away from Γ, VASP relaxed 38 defect structures with PBEsol, and then, with r²SCAN, the best at each charge that the defect held. A relaxation stops, often at its first step in the second functional, once it is predicted to gain under 4 meV more in the first or 8 meV in the second, and that gain is counted. One that runs out of steps may have up to 50 meV left. The size correction (after Kumagai and Oba) uses a static permittivity of 8.8 to 8.9 by axis.", "At a charge of 0 or above, the vacancy's holes can bond the anions around it in many ways. So further starting structures brought those anions together, or moved one towards the empty site. The most promising new structures, if any, were also relaxed in r²SCAN, and count where it finds them clearly lower. A still lower one isn't ruled out.", "The remaining notes are on the crystal's structure and ground state.", "The gap in r²SCAN is typically 20 to 30% too narrow, by our tests."], "caution": "Some of these results are doubtful; see the notes after them.", "values": {"host_band_gap_eV": 2.82, "stable_charges": [2, 0, -1, -2], "transition_levels": [{"charges": "+2/0", "above_valence_band_eV": 0.54, "below_conduction_band_eV": 2.28}, {"charges": "0/-1", "above_valence_band_eV": null, "below_conduction_band_eV": null}, {"charges": "-1/-2", "above_valence_band_eV": 1.26, "below_conduction_band_eV": 1.56, "kind": "hole localised at the defect"}], "formation_energy_with_fermi_level_at_valence_band_top_eV": {"+4": 1.71, "+2": 1.55, "+1": 2.85, "0": 2.63, "-1": 3.22, "-2": 4.48}, "formation_energy_with_fermi_level_in_mid_gap_eV": 1.66, "growth_for_these_energies": {"favours_the_defect": "most", "chemical_potentials_from_elements_at_0_K_eV": {"Cd": -1.62}, "in_equilibrium_with": ["the phases into which the crystal would decompose, in its place", "elemental S", "solid CdS from the Materials Project"]}, "opposite_growth": {"chemical_potentials_from_elements_at_0_K_eV": {"Cd": 0.0}, "in_equilibrium_with": ["the phases into which the crystal would decompose, in its place", "elemental Cd"], "adds_to_formation_energy_eV": 1.62}, "unpaired_electrons": {"+2": 0, "0": 0, "-1": 1, "-2": 0}, "capture_of_a_carrier": {"charge_before": -1, "captures": "electron", "zero_phonon_line_eV": 1.56, "relaxation_energy_eV": 0.4, "mean_phonon_energy_meV": 23, "huang_rhys_factor": 17.7, "classical_barrier_to_nonradiative_capture_eV": 0.84, "emission_peak_if_radiative_eV": 1.16, "emission_width_at_300_K_eV": 0.35}}, "structure": {"cell": {"a": 6.787, "b": 11.804, "c": 6.76, "beta": 109.08}, "sites": [["Cd", "4a", 0, 0.0869, 0], ["Zn", "4a", 0.0004, 0.417, 0.0028], ["Zn", "4a", 0.0017, 0.2547, 0.5038], ["S", "4a", 0.1053, 0.4185, 0.3696], ["S", "4a", 0.1357, 0.2625, 0.8717], ["S", "4a", 0.1386, 0.0947, 0.3946]], "relaxed_in": "r²SCAN", "starting_structure": "a calculated one from the Alexandria database"}, "ground_state": {"method": "r²SCAN", "program": "our DFT code", "energy_above_hull_meV_per_atom": 10, "magnetic_order": "none"}, "notes_on_the_results": {"notes": ["Aligned by the mean electrostatic potential, HSE06's valence-band top lies 0.44 eV below r²SCAN's, and its conduction-band bottom 0.20 eV above r²SCAN's, whose gap is 2.19 eV with the supercell's settings. Unless it is said below, a deep level stays put while those edges move, so its depth changes by that edge's shift.", "The level (+2/0) takes more than one electron at once (negative U), and there the charge +1 lies 0.76 eV higher. The level (0/−1) isn't settled, since if the localised hole comes out too deep, it comes out too near the valence band. The crossing (0/−2) doesn't depend on that, and lies 0.93 eV above the valence-band top. At the level (−1/−2) the hole is localised on a single S (one with 1 Cd and 2 Zn neighbours). Its energy is taken from the orbital that it empties, in the distorted cell with that orbital filled, since r²SCAN would spread it out, and moves with the valence-band top from r²SCAN to HSE06.", "At a charge of −2, its 4 nearest S (at first 2.53 Å away) move about 0.15 Å inwards. At a charge of 0, one S atom nearby moves 1.1 Å towards the site, and then has 1 S at 2.12 Å and 2 Zn at 2.40 to 2.43 Å, while one other S atom moves 0.8 Å towards the site. At a charge of +2, one S atom nearby moves 3.1 Å, into the empty site, and then has 2 S at 2.16 to 2.22 Å. At a charge of −1 the defect has the localised hole. 58% of its orbital is on one S. The S's 2 bonds to Zn, of 2.27 Å, lengthen by 0.08 Å, and its bond to Cd, of 2.48 Å, lengthens by 0.08 Å. The S moves 0.26 Å relative to those neighbours.", "At a charge of +4 it or the atoms near it can rearrange, but the best such structure that was found misses being stable by 0.16 eV where it comes nearest: one S atom nearby moves 2.2 Å, into the empty site, and then has 2 S at 1.97 to 2.12 Å, while one other S atom moves 2.2 Å towards the site, and 4 atoms have between them formed 3 S–S bonds of 1.97 to 2.12 Å.", "These energies put the crystal 10 meV per atom above its competing phases of other formulas, which is within the functional's error, so it is taken as level with them, which narrows the chemical potentials' range or fixes them.", "At a charge of −1 the defect can capture an electron from the conduction-band bottom, which frees 1.56 eV. The atoms then move, by 3.2 amu^½ Å in mass-weighted distance, and give 0.40 eV to phonons, so the emission peaks at 1.16 eV. Of that relaxation, 0.13 eV is the correction for the cell's size, mostly for the ions' polarisation beyond it. The motion and its forces are only those within the cell. By the forces that set off that motion, the phonons' mean energy is 23 meV, and so the Huang–Rhys factor is 18. That makes the band 0.22 eV wide at half its height in the cold, and 0.35 eV at 300 K. The two states' parabolas cross 0.84 eV up, which is the classical barrier to capture without light. Any error in HSE06's gap passes into these energies. Stiff modes rule the phonons' mean energy, so the Huang–Rhys factor is a lower bound. In our tests in GaN, this method's emission peaks were 0.15 to 0.9 eV too low.", "These further numbers aren't settled. A state at a charge of +3 isn't counted, since this method can't put a further, loosely held hole on the same footing as the trapped first one. If it is counted, then by r²SCAN's own states, at +4, +3, +2, +1, 0, −1 and −2, without the trapped one, (+3/+2) lies 0.07 eV above the valence-band top.", "These numbers aren't settled, and are only for information. Counted from the valence-band top, the runs put the level (0/−1) at 0.59 eV.", "With the Fermi level less than 0.58 eV below the conduction-band bottom its energy is below zero, so it would form until it had pushed the Fermi level back.", "The size correction reaches 2.3 eV, so the energy at a charge of +4 is less sure. Only the nearest neighbours are listed, so longer bonds may be left out. HSE06 often makes so wide a gap too narrow, by a few tenths of an eV or, in the widest, by over 2 eV, so levels may lie further from one edge or both than is given, and one just inside the true gap may be missed. The edges' error also passes into the formation energies of charged states, and of those with a shallow or localised carrier."]}, "run_times": {"this_property": ["Our DFT code, r²SCAN single point (12 atoms, 36 k-points): 7 s on 4 vCPUs (AMD EPYC 9R45).", "Our DFT code, HSE06 single point (12 atoms, 36 k-points): 59 s on 16 vCPUs (AMD EPYC).", "Our DFT code, r²SCAN single point with band energies (12 atoms, 80 k-points, bands at 4 k-points): 21 s on 4 vCPUs (AMD EPYC).", "Our DFT code, r²SCAN DFPT Γ-point phonons, permittivity and Born charges with their ground state (12 atoms, 4×4×4 k-mesh, further k-points of its own for the field's response): 87 s on 16 vCPUs (AMD EPYC).", "pydefect, finite-size charge corrections, 40 runs: 2 to 4 s each on 4 vCPUs, summing to 97 s.", "Its runs, timed or not, include those on the perfect crystal, and any on an element, but not those behind its hull of competing phases."]}}